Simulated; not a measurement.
{"formula": "Bi6Ti3TeO18", "space_group": "P1", "property": "point defect", "of": {"defect": "N on O's site", "site": ["O", "1a", 0.3895, 0.3635, 0.4119]}, "method": {"name": "r²SCAN supercell at one k-point, searched from several starting structures in PBEsol, corrected for its size, and set against HSE06's band edges", "program": "VASP 6.6.1, with our DFT code for the band edges and the permittivity, and pydefect 0.10.1 for the correction", "known_error": "Twenty-four acceptors' levels were 0.26 eV from measured ones on average, and mostly too deep; formation energies were 0.5 eV off for Schottky and Frenkel pairs, nearly all in halides, and a like calculation of neutral oxygen vacancies was 0.8 eV off."}, "notes": ["N₂ and O₂ are taken as no richer than at 1000 K and 1 bar, and all else is at 0 K.", "Each charge's spin was chosen at a k-point that splits degenerate levels, and in PBEsol unless another came close there, so a higher one may be the true one. Only the nearest neighbours are listed, so longer bonds may be left out. In such a compound of Bi and Ti, HSE06's gap may be too wide as well as too narrow, and the levels' depths err with it. The edges' error also passes into the formation energies of charged states, and of those with a shallow or localised carrier."], "caution": "Some of these results are doubtful; see the notes after them.", "values": {"host_band_gap_eV": 3.75, "stable_charges": [1, 0, -1], "transition_levels": [{"charges": "+1/0", "above_valence_band_eV": 1.16, "below_conduction_band_eV": 2.59}, {"charges": "0/-1", "above_valence_band_eV": 1.47, "below_conduction_band_eV": 2.28}], "formation_energy_with_fermi_level_at_valence_band_top_eV": {"+1": 3.14, "0": 4.3, "-1": 5.76}, "formation_energy_with_fermi_level_in_mid_gap_eV": 3.89, "growth_for_these_energies": {"favours_the_defect": "most", "chemical_potentials_from_elements_at_0_K_eV": {"N": -1.03, "O": -1.39}, "in_equilibrium_with": ["N₂ gas at 1000 K and 1 bar", "solid Bi₄Ti₃O₁₂ from the Materials Project", "solid Bi₂O₂(TeO₃) from the Materials Project"]}, "unpaired_electrons": {"+1": 2, "0": 1, "-1": 0}, "capture_of_a_carrier": {"charge_before": 0, "captures": "electron", "zero_phonon_line_eV": 2.28, "relaxation_energy_eV": 1.11, "mean_phonon_energy_meV": 54, "huang_rhys_factor": 20.5, "classical_barrier_to_nonradiative_capture_eV": 0.31, "emission_peak_if_radiative_eV": 1.17, "emission_width_at_300_K_eV": 0.65}}, "structure": {"cell": {"a": 5.355, "b": 5.39, "c": 13.001, "alpha": 90.06, "beta": 101.88, "gamma": 90.17}, "sites": [["Bi", "1a", 0, 0, 0], ["Bi", "1a", 0.069, 0.4882, 0.2043], ["Bi", "1a", 0.2771, 0.4822, 0.6084], ["Bi", "1a", 0.4698, 0.5054, 0.0008], ["Bi", "1a", 0.6044, -0.0001, 0.2019], ["Bi", "1a", 0.7654, 0.0079, 0.6141], ["Ti", "1a", 0.1909, 0.0474, 0.4177], ["Ti", "1a", 0.3586, 0.0377, 0.7761], ["Ti", "1a", 0.8703, 0.5439, 0.7802], ["Te", "1a", 0.6909, 0.5577, 0.4242], ["O", "1a", 0.0495, 0.0741, 0.2794], ["O", "1a", 0.0679, 0.281, 0.7287], ["O", "1a", 0.1135, 0.7778, 0.7322], ["O", "1a", 0.2752, 0.2644, 0.098], ["O", "1a", 0.287, 0.7645, 0.0971], ["O", "1a", 0.3372, 0.0809, 0.5824], ["O", "1a", 0.3895, 0.3635, 0.4119], ["O", "1a", 0.3886, 0.0427, 0.9122], ["O", "1a", 0.4837, 0.8557, 0.4077], ["O", "1a", 0.5686, 0.3401, 0.7514], ["O", "1a", 0.6441, 0.84, 0.7543], ["O", "1a", 0.6802, 0.5479, 0.2782], ["O", "1a", 0.6973, 0.5858, 0.5755], ["O", "1a", 0.7744, 0.2676, 0.0978], ["O", "1a", 0.7858, 0.7655, 0.0991], ["O", "1a", 0.9228, 0.287, 0.4628], ["O", "1a", 0.9734, 0.5407, 0.9157], ["O", "1a", 0.9861, 0.7785, 0.452]], "relaxed_in": "r²SCAN", "starting_structure": "a guess, made by putting other elements into another crystal's structure, and relaxing or resizing it with learned potentials"}, "ground_state": {"method": "r²SCAN", "program": "our DFT code", "energy_above_hull_meV_per_atom": 0, "magnetic_order": "none"}, "notes_on_the_results": {"notes": ["Charges from +1 to −1 were calculated, in a supercell of 112 atoms whose images lie 10.8 Å apart. There, at one mean-value k-point, away from Γ, VASP relaxed twelve defect structures with PBEsol, and then, with r²SCAN, the best at each charge that the defect held. A relaxation stops, often at its first step in the second functional, once it is predicted to gain under 4 meV more in the first or 8 meV in the second, and that gain is counted. One that runs out of steps may have up to 50 meV left. The size correction (after Kumagai and Oba) uses a static permittivity of 50 to 73 by axis. Of three sites it is on the one that is lowest at a charge of −1, by 0.07 and 0.31 eV in PBEsol. Its other charges were started only there, and on another site its levels may differ. Of the 18 sites that O has, only three were calculated.", "Aligned by the mean electrostatic potential, HSE06's valence-band top lies 0.53 eV below r²SCAN's, and its conduction-band bottom 0.39 eV above r²SCAN's, whose gap is 2.83 eV with the supercell's settings. These values leave out spin–orbit coupling, which narrows the ground state's gap by 0.03 eV. Unless it is said below, a deep level stays put while those edges move, so its depth changes by that edge's shift.", "At a charge of −1, it has 1 Ti at 1.90 Å and 1 Te at 1.92 Å, where O had 1 Te at 1.90 Å and 1 Ti at 2.02 Å. At a charge of 0, with one unpaired electron and 68% of the atoms' spin on one N, it has 1 Te at 1.99 Å, 1 Ti at 2.08 Å and 1 Bi at 2.47 Å, where O had 1 Te at 1.90 Å and 1 Ti at 2.02 Å. At a charge of +1, with two unpaired electrons and 70% of the atoms' spin on one N, it has 1 Te at 2.05 Å and 1 Ti at 2.17 Å, where O had 1 Te at 1.90 Å and 1 Ti at 2.02 Å.", "At a charge of 0 the defect can capture an electron from the conduction-band bottom, which frees 2.28 eV. The atoms then move, by 3.4 amu^½ Å in mass-weighted distance, and give 1.11 eV to phonons, so the emission peaks at 1.17 eV. Of that relaxation, 0.27 eV is the correction for the cell's size, mostly for the ions' polarisation beyond it. The motion and its forces are only those within the cell. By the forces that set off that motion, the phonons' mean energy is 54 meV, and so the Huang–Rhys factor is 21. That makes the band 0.57 eV wide at half its height in the cold, and 0.65 eV at 300 K. The two states' parabolas cross 0.31 eV up, which is the classical barrier to capture without light. Any error in HSE06's gap passes into these energies. Stiff modes rule the phonons' mean energy, so the Huang–Rhys factor is a lower bound. The electron is taken from its band's edge, though by this method it first traps itself in this crystal, by 0.41 eV, which would lower the zero-phonon line by as much. In our tests in GaN, this method's emission peaks were 0.15 to 0.9 eV too low.", "The remaining notes are on the crystal's structure and ground state.", "Without spin–orbit coupling, a wide gap in r²SCAN of an oxide of Bi is typically within about 10% of the measured edge of absorption."]}, "run_times": {"this_property": ["Our DFT code, r²SCAN single point (28 atoms, 30 k-points): 14 s on 16 vCPUs (AMD EPYC).", "Our DFT code, HSE06 single point with band energies (28 atoms, 30 k-points, bands at 5 k-points): 8.2 min on 16 vCPUs (AMD EPYC).", "Our DFT code, r²SCAN single point with band energies (28 atoms, 60 k-points, bands at 4 k-points): 24 s on 16 vCPUs (AMD EPYC).", "Our DFT code, r²SCAN DFPT Γ-point phonons, permittivity and Born charges with their ground state (28 atoms, 40 k-points, further k-points of its own for the field's response): 3.9 min on 16 vCPUs (AMD EPYC).", "Our DFT code, r²SCAN DFPT Γ-point phonons with their ground state (28 atoms, 168 k-points): 23 min on 16 vCPUs (AMD EPYC).", "pydefect, finite-size charge corrections, 13 runs: 2 to 3 s each on 4 vCPUs, summing to 36 s.", "Its runs, timed or not, include those on the perfect crystal, and any on an element, but not those behind its hull of competing phases."]}}